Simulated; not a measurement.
{"formula": "BaGeF6", "space_group": "R-3m", "property": "point defect", "of": {"defect": "As on Ge's site"}, "method": {"name": "r²SCAN supercell at one k-point, searched from several starting structures in PBEsol, corrected for its size, and set against HSE06's band edges", "program": "VASP 6.6.1, with our DFT code for the band edges and the permittivity, and pydefect 0.10.1 for the correction", "known_error": "Twenty donors' levels were 0.15 eV from measured ones on average, but the seven deeper than 0.1 eV were 0.4 off and the worst 1.4; formation energies were 0.5 eV off for Schottky and Frenkel pairs, nearly all in halides, and a like calculation of neutral oxygen vacancies was 0.8 eV off."}, "notes": ["Charges from +1 to −1 were calculated, in a supercell of 64 atoms whose images lie 9.7 Å apart. There, at one mean-value k-point, away from Γ, VASP relaxed ten defect structures with PBEsol, and then, with r²SCAN, the best at each charge that the defect held. A relaxation stops, often at its first step in the second functional, once it is predicted to gain under 4 meV more in the first or 8 meV in the second, and that gain is counted. One that runs out of steps may have up to 50 meV left. The size correction (after Kumagai and Oba) uses a static permittivity of 7.4 to 7.7 by axis.", "The remaining notes are on the crystal's structure and ground state.", "The gap of a halide in r²SCAN is typically 25 to 35% too narrow, by our tests."], "caution": "Some of these results are doubtful; see the notes after them.", "structure": {"cell": {"a": 7.341, "c": 7.107}, "sites": [["Ba", "3a", 0, 0, 0], ["Ge", "3b", 0, 0, 0.5], ["F", "18h", 0.1137, 0.8863, 0.6515]], "relaxed_in": "r²SCAN", "starting_structure": "a measured one from the Crystallography Open Database"}, "values": {"host_band_gap_eV": 8.56, "stable_charges": [1, -1], "transition_levels": [{"charges": "+1/-1", "above_valence_band_eV": 5.25, "below_conduction_band_eV": 3.31}], "formation_energy_with_fermi_level_at_valence_band_top_eV": {"+1": -4.37, "0": 1.06, "-1": 6.13}, "formation_energy_with_fermi_level_in_mid_gap_eV": -0.09, "growth_for_these_energies": {"favours_the_defect": "most", "chemical_potentials_from_elements_at_0_K_eV": {"As": -0.9, "Ge": -3.48}, "in_equilibrium_with": ["solid Ba(AsF₆)F (structure by analogy)", "solid BaAsF₅ (structure by analogy)"]}, "capture_of_a_carrier": {"charge_before": -1, "captures": "hole", "zero_phonon_line_eV": 5.07, "relaxation_energy_eV": 1.98, "mean_phonon_energy_meV": 52, "huang_rhys_factor": 38.0, "classical_barrier_to_nonradiative_capture_eV": 1.2, "emission_peak_if_radiative_eV": 3.09, "emission_width_at_300_K_eV": 0.87}}, "ground_state": {"method": "r²SCAN", "program": "our DFT code", "energy_above_hull_meV_per_atom": 0, "magnetic_order": "none"}, "notes_on_the_results": {"notes": ["Aligned by the mean electrostatic potential, HSE06's valence-band top lies 1.14 eV below r²SCAN's, and its conduction-band bottom 0.42 eV above r²SCAN's, whose gap is 7.00 eV with the supercell's settings. Unless it is said below, a deep level stays put while those edges move, so its depth changes by that edge's shift.", "The level (+1/−1) takes more than one electron at once (negative U), and there the charge 0 lies 0.18 eV higher.", "At a charge of +1, it has 6 F at 1.75 Å, where Ge had 6 F at 1.80 Å. At a charge of −1, it has 6 F at 2.01 to 2.07 Å, where Ge had 6 F at 1.80 Å.", "At a charge of −1 the defect can capture a hole from the valence-band top, which frees 5.07 eV. The atoms then move, by 2.3 amu^½ Å in mass-weighted distance, and give 1.98 eV to phonons, so the emission peaks at 3.09 eV. Of that relaxation, 0.61 eV is the correction for the cell's size, mostly for the ions' polarisation beyond it. The motion and its forces are only those within the cell. By the forces that set off that motion, the phonons' mean energy is 52 meV, and so the Huang–Rhys factor is 38. That makes the band 0.76 eV wide at half its height in the cold, and 0.87 eV at 300 K. The two states' parabolas cross 1.2 eV up, which is the classical barrier to capture without light. Any error in HSE06's gap passes into these energies. This capture is at the level (0/−1), 5.07 eV above the valence-band top and 3.49 eV below the conduction-band bottom. That isn't among the levels above, since the state at a charge of 0 misses being stable by 0.18 eV where it comes nearest. In that state, with one unpaired electron and 34% of the atoms' spin on one As, it has 6 F at 1.88 Å, where Ge had 6 F at 1.80 Å. Stiff modes rule the phonons' mean energy, so the Huang–Rhys factor is a lower bound. The hole is taken from its band's edge, though by this method it first traps itself in this crystal, by 1.33 eV, which would lower the zero-phonon line by as much. In our tests in GaN, this method's emission peaks were 0.15 to 0.9 eV too low.", "F₂ is taken as no richer than at 1000 K and 1 bar, and all else is at 0 K. With the Fermi level less than 4.37 eV above the valence-band top, or less than 2.44 eV below the conduction-band bottom, its energy is below zero, so it would form until it had pushed the Fermi level back.", "Only the nearest neighbours are listed, so longer bonds may be left out. HSE06 often makes so wide a gap too narrow, by a few tenths of an eV or, in the widest, by over 2 eV, so levels may lie further from one edge or both than is given, and one just inside the true gap may be missed. The edges' error also passes into the formation energies of charged states, and of those with a shallow or localised carrier."]}, "run_times": {"this_property": ["Our DFT code, r²SCAN single point (8 atoms, 100 k-points): 8 s on 4 vCPUs (AMD EPYC).", "Our DFT code, HSE06 single point (8 atoms, 54 k-points): 12 s on 16 vCPUs (AMD EPYC).", "Our DFT code, r²SCAN single point with band energies (8 atoms, 160 k-points, bands at 4 k-points): 9 s on 4 vCPUs (AMD EPYC).", "Our DFT code, r²SCAN DFPT Γ-point phonons, permittivity and Born charges with their ground state (8 atoms, 100 k-points, further k-points of its own for the field's response): 12 s on 16 vCPUs (AMD EPYC).", "pydefect, finite-size charge corrections, 10 runs: 2 to 3 s each on 4 vCPUs (AMD EPYC), summing to 29 s.", "Its runs, timed or not, include those on the perfect crystal, and any on an element, but not those behind its hull of competing phases."]}}